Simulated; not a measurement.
{"formula": "Sn2Nb2O7", "space_group": "Fd-3m", "property": "electric field gradients and quadrupole couplings", "method": {"name": "r²SCAN", "program": "dft", "known_error": "In our tests on 74 crystals, 83 quadrupole couplings of various elements lay typically 10% from the measured ones, and within 25% four times in five, though small ones can be far off."}, "notes": ["The gradients are for atoms at rest. Vzz is the tensor's principal value of largest size. A coupling is the size of eQVzz/h, for the isotope's tabulated quadrupole moment Q (Stone, IAEA, INDC(NDS)-0833, 2021). A site's number counts its element's sites in the structure's order.", "Spin–orbit coupling is left out, which can move the gradients at and beside Sn. In our tests it moved some heavy elements' by next to nothing, and Bi's in Bi₂Se₃ by over half."], "structure": {"origin_choice": 2, "cell": {"a": 10.618}, "sites": [["Sn", "16c", 0, 0, 0], ["Nb", "16d", 0.5, 0.5, 0.5], ["O", "8a", 0.125, 0.125, 0.125], ["O", "48f", 0.4363, 0.125, 0.125]], "relaxed_in": "r²SCAN", "starting_structure": "a calculated one from the Materials Project"}, "values": {"sites": {"Sn": {"Vzz_1e21_V_per_m2": -24.2, "asymmetry": 0.0}, "Nb": {"Vzz_1e21_V_per_m2": 0.46, "asymmetry": 0.0, "Vzz_axis": "along ⟨111⟩", "isotope": "93Nb", "quadrupole_coupling_size_MHz": 3.54, "highest_NQR_line_MHz": 0.591}, "O1": {"Vzz_1e21_V_per_m2": 0.0}, "O2": {"Vzz_1e21_V_per_m2": -0.177, "asymmetry": 0.28, "isotope": "17O", "quadrupole_coupling_size_MHz": 0.109, "highest_NQR_line_MHz": 0.032}}}, "ground_state": {"method": "r²SCAN", "program": "dft", "energy_above_hull_meV_per_atom": 144, "magnetic_order": "none"}, "notes_on_the_results": {"notes": ["Among the atoms of Nb, Vzz lies along 4 different directions.", "By Löwdin's projections, Nb's d orbitals hold 2.99 electrons, and dxy + dx²−y² − (dxz + dyz)/2 − dz² is +0.02, with z along the axis of Vzz. These counts move charge from anions to cations, so they compare only between sites with like neighbours, and to about 0.03 electron. A positive imbalance makes Vzz more positive, but uneven p orbitals, which aren't counted, often outweigh it.", "The remaining notes are on the crystal's structure and ground state.", "At its size, the gap in r²SCAN is typically 20 to 40% too narrow, by our tests, and can be under half the real one."]}, "run_times": {"this_property": ["r²SCAN single point with electric field gradients (22 atoms, 5×5×5 k-mesh): 9 s on 4 vCPUs (AMD EPYC).", "r²SCAN single point (22 atoms, 5×5×5 k-mesh): 13 s on 4 vCPUs (AMD EPYC).", "Together these used 88 vCPU-seconds."]}}